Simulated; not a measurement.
{"formula": "ZnZrN2", "space_group": "P3m1", "property": "vacancy", "of": {"defect": "N vacancy", "site": ["N", "1c", "2/3", "1/3", 0.1898], "charge": 0}, "method": {"name": "r²SCAN supercell, relaxed in a fixed cell", "program": "dft", "known_error": "In 25 pure metals the vacancy's energy was 0.3 eV from the measured one on average and up to 1.1 eV off, and five vacancies other than O's in compounds with a gap were 0.2 to 1.1 eV too low; no alloy or metallic compound was checked, and of magnetic compounds only two oxides, whose O vacancies were 0.3 and 0.9 eV too high."}, "notes": ["It is in a supercell of 64 atoms that repeats every 10.2 Å.", "In the compound the chemical potential of N is at most its element's, and wherever it is lower, the vacancy costs less by as much.", "Only the neutral defect was calculated, though in a crystal with a gap a charged one may cost less.", "An element's sites are numbered in the order in which the structure lists them.", "The remaining notes are on the crystal's structure and ground state.", "The gap in r²SCAN is typically 20 to 30% too narrow, by our tests."], "structure": {"cell": {"a": 3.279, "c": 5.274}, "sites": [["Zn", "1a", 0, 0, 0], ["Zr", "1b", "1/3", "2/3", 0.4479], ["N", "1a", 0, 0, 0.6332], ["N", "1c", "2/3", "1/3", 0.1898]], "relaxed_in": "r²SCAN", "starting_structure": "a calculated one from the Materials Project"}, "values": {"formation_energy_with_its_atom_put_in_its_element_eV": 3.27, "the_same_with_no_atom_moved_eV": 3.6, "element_as": "N₂ molecules", "change_of_net_moment_muB": null}, "ground_state": {"method": "r²SCAN", "program": "dft", "energy_above_hull_meV_per_atom": 0, "magnetic_order": "none"}, "notes_on_the_results": {"notes": ["Of the sites that DFT relaxed, the cheapest is N2.", "Relaxing moves the nearest atoms: 3 Zn by 0.14 Å inwards on average; 3 Zr by 0.10 Å outwards on average.", "It has no moment in this cell, where both spins share an odd number of electrons equally, though a lone vacancy would have at least one unpaired. The crystal's gap in r²SCAN is 2.48 eV, and the vacancy leaves 1.0 electrons in it, about 2.1 eV above the valence band, and 3.0 empty states in it, about 2.2 eV above the valence band.", "A learned potential (PET-OMat) gave DFT its first guesses, and found no other low minimum by pushing the atoms around this vacancy. Also relaxed: N1, 0.23 eV higher (its largest move is Zn's 0.33 Å and its highest filled level lies about 1.6 eV above the valence band)."]}, "run_times": {"this_property": ["The learned potential PET-OMat, relaxations of a supercell with a vacancy (63 atoms, 2 defect positions): 34 s on 16 vCPUs (AMD EPYC).", "r²SCAN relaxation in a fixed cell, 6 runs (2×2×2 k-mesh): from 36 s (63 atoms, 6 steps) to 2.4 min (63 atoms, spin-polarised, 4 steps) on 4 vCPUs, summing to 6.2 min.", "r²SCAN single point, 11 runs: from 3 s (4 atoms, 128 k-points) to 3.9 min (63 atoms, 2×2×2 k-mesh, spin-polarised) on 4 vCPUs, summing to 14 min.", "Together these used 92 vCPU-minutes.", "Its runs, timed or not, include those on the perfect crystal, but not any shared ones behind its element's energy."]}}